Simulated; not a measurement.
{"formula": "Sc2InN", "space_group": "Cmcm", "property": "electric field gradients and quadrupole couplings", "method": {"name": "r²SCAN", "program": "dft", "known_error": "In our tests on 74 crystals, none a known magnet or with a U, 83 quadrupole couplings lay typically 10% from the measured ones, but small ones can be far off, and in four salts with nearly degenerate d orbitals Fe's Mössbauer splittings were mostly 1.6 to 3 times too large."}, "notes": ["The gradients are for atoms at rest. Vzz is the tensor's principal value of largest size. A coupling is the size of eQVzz/h, for the isotope's tabulated quadrupole moment Q (Stone, IAEA, INDC(NDS)-0833, 2021). A site's number counts its element's sites in the structure's order.", "Spin–orbit coupling is left out, which can move the gradients at and beside In. In our tests it moved some heavy elements' by next to nothing, and Bi's in Bi₂Se₃ by over half.", "The gradients are those of the magnetic state, whose order, uneven filling of the orbitals or slight distortion can give a site a gradient or an asymmetry that the structure's symmetry forbids. Where it makes a site's atoms differ, the largest is given. An NQR line leaves out the hyperfine field of that order, which would split it."], "caution": "Some of these results are doubtful; see the notes after them.", "structure": {"cell": {"a": 3.265, "b": 18.291, "c": 4.515}, "sites": [["Sc", "4c", 0, 0.1202, 0.25], ["Sc", "4c", 0, 0.2862, 0.25], ["In", "4c", 0, 0.4538, 0.25], ["N", "4c", 0, 0.703, 0.25]], "relaxed_in": "r²SCAN", "starting_structure": "a calculated one from the Alexandria database"}, "values": {"sites": {"Sc1": {"Vzz_1e21_V_per_m2": 3.8, "asymmetry": 0.88, "isotope": "45Sc", "quadrupole_coupling_size_MHz": 20.2, "highest_NQR_line_MHz": 3.97}, "Sc2": {"Vzz_1e21_V_per_m2": -2.41, "asymmetry": 0.26, "isotope": "45Sc", "quadrupole_coupling_size_MHz": 12.8, "highest_NQR_line_MHz": 2.73}, "In": {"Vzz_1e21_V_per_m2": 9.72, "asymmetry": 0.09, "Vzz_axis": "along a", "isotope": "115In", "quadrupole_coupling_size_MHz": 181, "highest_NQR_line_MHz": 30.2}, "N": {"Vzz_1e21_V_per_m2": 0.2, "asymmetry": 0.18, "isotope": "14N", "quadrupole_coupling_size_MHz": 0.1, "highest_NQR_line_MHz": 0.079}}}, "ground_state": {"method": "r²SCAN", "program": "dft", "energy_above_hull_meV_per_atom": 80, "magnetic_order": "ferromagnetic", "kind_of_order_is_decided_in_this_method": false}, "notes_on_the_results": {"notes": ["By Löwdin's projections, In's p orbital along the axis of Vzz holds 0.74 electrons, and the two across it 0.86 each on average. These counts move charge from anions to cations, so they compare only between sites with like neighbours, and to about 0.03 electron. In our tests an imbalance of under 0.2 electron followed the gradient poorly.", "At Sc1, Sc2 and N, a coarser mesh of k-points may change the gradient by up to a quarter, or by 0.04 × 10²¹ V/m² where it is small.", "Where the asymmetry is near 1, Vzz's sign and axis say little.", "The remaining notes are on the crystal's structure and ground state.", "The magnetic order is undecided, since a rougher run with opposed spins, which are slight within the atomic spheres, ended near or below parallel spins and wasn't followed up. DFT often gives a metal weak moments that the real one lacks, so this one's may not be real."]}, "run_times": {"this_property": ["r²SCAN single point with electric field gradients, 2 runs (8 atoms, spin-polarised): 45 s (1,440 k-points) and 75 s (3,000 k-points) on 16 vCPUs (AMD EPYC).", "r²SCAN single point (8 atoms, 640 k-points, spin-polarised): 27 s on 16 vCPUs (AMD EPYC).", "Together these used 39 vCPU-minutes."]}}